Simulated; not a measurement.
{"series": "Capture at the (+3/+2) level of H_i in α-Al₂O₃, alone and with a neighbouring defect", "what_changes": "the neighbour", "about": "These values are gathered from the members' own records, and the series may have further members that aren't given here. A pair of members is compared in the methods that have both. The methods disagree on it if two put it in opposite orders, each by more than any stated margin, and it's otherwise too close to tell if one is within that margin. Signs are counted likewise. A percentage is null where the mean size is within the margin. Agreement between methods doesn't show that they're right.", "quantities": [{"quantity": "the level above the valence band, in eV", "methods_and_checks": ["DFT, in supercells of 120 to 224 sites, with the screened hybrid HSE06, r²SCAN with 1/ε∞ of exact exchange (DD-r²SCAN), the middle-range hybrid HISS and plain r²SCAN. Each has its own band edges and its own curves, along the line between the two charges' minima. A small v is a vacancy. HSE06's levels passed their lab check, missing 55 measured ones, mostly in Si, Ge and GaN, by 0.13 eV on average (10% of the gap), while HISS's and r²SCAN's failed it. HSE06's differences within a host missed by 0.14 eV, nearly their own mean size, its only three in oxides were about 0.4 eV too shallow, and no gate oxide or silicon nitride was checked."], "members": [{"member": "v_O–H_i", "note": "+2 is never the stable charge. Its own record has further notes.", "HSE06": 3.72, "DD-r²SCAN": 4.79, "HISS": 4.44, "r²SCAN": 2.85}, {"member": "H_i–H_i", "note": "It's outside the gap in r²SCAN.", "HSE06": 0.21, "DD-r²SCAN": 1.28, "HISS": 0.73, "r²SCAN": -0.41}, {"member": "C_O–H_i", "note": "+2 is never the stable charge. Its own record has further notes. In C_O–H_i(+3), C has left its site.", "HSE06": 2.8, "DD-r²SCAN": 3.73, "HISS": 3.44, "r²SCAN": 1.77}, {"member": "H_i–O_i", "note": "Its own record has further notes. It's outside the gap in r²SCAN. The search for starts, in HSE06 or r²SCAN, met a state well under its own lowest H_i–O_i(+3), at this charge or another, in which the host had rearranged further or another defect had formed. That state wasn't taken as a start.", "HSE06": 0.07, "DD-r²SCAN": 0.94, "HISS": 0.66}, {"member": "F_O–H_i", "note": "Its own record has further notes. It's outside the gap in r²SCAN.", "HSE06": 0.12, "DD-r²SCAN": 1.17, "r²SCAN": -0.49}, {"member": "Cl_O–H_i", "note": "It's outside the gap in r²SCAN.", "HSE06": 0.4, "DD-r²SCAN": 1.45, "HISS": 0.9, "r²SCAN": -0.23}, {"member": "La_Al–H_i", "note": "Its own record has further notes. It's outside the gap in r²SCAN. The search for starts, in HSE06 or r²SCAN, met a state well under its own lowest La_Al–H_i(+3), at this charge or another, in which the host had rearranged further or another defect had formed. That state wasn't taken as a start. The search for starts, in HSE06 or r²SCAN, met a state well under its own lowest La_Al–H_i(+2), at this charge or another, in which the host had rearranged further or another defect had formed. That state wasn't taken as a start.", "HSE06": 0.06, "DD-r²SCAN": 1.08, "HISS": 0.53, "r²SCAN": -0.51}]}, {"quantity": "the mean of the two charges' relaxation energies, in eV", "methods_and_checks": ["DFT, in supercells of 120 to 224 sites, with the screened hybrid HSE06, r²SCAN with 1/ε∞ of exact exchange (DD-r²SCAN), the middle-range hybrid HISS and plain r²SCAN. Each has its own band edges and its own curves, along the line between the two charges' minima. A small v is a vacancy. These missed their lab check: 20 in HSE06, mostly in GaN, were too large by 0.17 eV on average (53% of their mean), as an offset and not a factor, though changes within a host were good to 28%."], "members": [{"member": "v_O–H_i", "note": "+2 is never the stable charge. Its own record has further notes.", "HSE06": 1.7, "DD-r²SCAN": 1.76, "HISS": 1.79, "r²SCAN": 1.67}, {"member": "H_i–H_i", "note": "HSE06's and r²SCAN's rest on an extended curve.", "HSE06": 1.41, "DD-r²SCAN": 1.65, "HISS": 1.64}, {"member": "C_O–H_i", "note": "+2 is never the stable charge. Its own record has further notes. In C_O–H_i(+3), C has left its site.", "HSE06": 3.58, "DD-r²SCAN": 3.84, "HISS": 3.88, "r²SCAN": 3.38}, {"member": "H_i–O_i", "note": "Its own record has further notes. HSE06's rests on an extended curve.", "HSE06": 3.35, "DD-r²SCAN": 3.82, "HISS": 3.99}, {"member": "F_O–H_i", "note": "Its own record has further notes. HSE06's and r²SCAN's rest on an extended curve.", "DD-r²SCAN": 1.67, "HISS": 1.66}, {"member": "Cl_O–H_i", "note": "HSE06's and r²SCAN's rest on an extended curve.", "HSE06": 1.4, "DD-r²SCAN": 1.6, "HISS": 1.59, "r²SCAN": 1.15}, {"member": "La_Al–H_i", "note": "Its own record has further notes. HSE06's and r²SCAN's rest on an extended curve.", "HSE06": 1.31, "DD-r²SCAN": 1.68, "HISS": 1.65, "r²SCAN": 0.57}]}, {"quantity": "the classical barrier to capturing an electron, in eV, where the level is in the gap and the curves give one under 2.5", "methods_and_checks": ["DFT, in supercells of 120 to 224 sites, with the screened hybrid HSE06, r²SCAN with 1/ε∞ of exact exchange (DD-r²SCAN), the middle-range hybrid HISS and plain r²SCAN. Each has its own band edges and its own curves, along the line between the two charges' minima. A small v is a vacancy. These missed their lab check: half of 16 in HSE06 were 0.12 to 2.3 eV where the measured activation energy is under 0.09, so a high one doesn't show that the real capture is slow."], "members": [{"member": "v_O–H_i", "note": "+2 is never the stable charge. Its own record has further notes. HSE06's and r²SCAN's rest on an extended curve."}, {"member": "H_i–H_i", "note": "HSE06's is over 2.5."}, {"member": "C_O–H_i", "note": "+2 is never the stable charge. Its own record has further notes. In C_O–H_i(+3), C has left its site. HSE06's, DD-r²SCAN's and HISS's rest on an extended curve."}, {"member": "H_i–O_i", "note": "Its own record has further notes. HSE06's is 0.7 to 1.5, by where the extension begins."}, {"member": "F_O–H_i", "note": "Its own record has further notes. HSE06's is over 2.5."}, {"member": "Cl_O–H_i", "note": "HSE06's is over 2.5."}, {"member": "La_Al–H_i", "note": "Its own record has further notes. HSE06's is over 2.5."}]}, {"quantity": "the classical barrier to capturing a hole, in eV, where the level is in the gap and the curves give one under 2.5", "methods_and_checks": ["DFT, in supercells of 120 to 224 sites, with the screened hybrid HSE06, r²SCAN with 1/ε∞ of exact exchange (DD-r²SCAN), the middle-range hybrid HISS and plain r²SCAN. Each has its own band edges and its own curves, along the line between the two charges' minima. A small v is a vacancy. These missed their lab check: half of 16 in HSE06 were 0.12 to 2.3 eV where the measured activation energy is under 0.09, so a high one doesn't show that the real capture is slow."], "members": [{"member": "v_O–H_i", "note": "+2 is never the stable charge. Its own record has further notes."}, {"member": "H_i–H_i", "DD-r²SCAN": 0.02}, {"member": "C_O–H_i", "note": "+2 is never the stable charge. Its own record has further notes. In C_O–H_i(+3), C has left its site.", "HSE06": 0.02, "DD-r²SCAN": 0.06, "HISS": 0.0}, {"member": "H_i–O_i", "note": "Its own record has further notes."}, {"member": "F_O–H_i", "note": "Its own record has further notes.", "DD-r²SCAN": 0.03}, {"member": "Cl_O–H_i", "DD-r²SCAN": 0.0, "HISS": 0.07}, {"member": "La_Al–H_i", "note": "Its own record has further notes. DD-r²SCAN's rests on an extended curve.", "DD-r²SCAN": 0.05}]}]}